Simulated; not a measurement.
{"formula": "CsKFe2Cl8", "space_group": "C2/m", "property": "altermagnetism and spin splitting", "method": {"name": "r²SCAN+U+rVV10 (U = 2.5 eV on Fe)", "program": "dft", "known_error": "Its classing of a given order agreed with a second analysis for all 137 antiferromagnets in our tests, so it is as sure as the calculated order and structure."}, "notes": ["These values belong to the calculated collinear order, which may well not be the real one, and another order would have others.", "The remaining notes are on the crystal's structure and ground state.", "In our tests on five chlorides and bromides, the gap in r²SCAN with a U was up to 1.5 eV too narrow.", "r²SCAN+U+rVV10 can choose the wrong magnetic order, or give one to a crystal that really has none."], "caution": "The crystal's structure or ground state is in some doubt; see the notes after the results.", "structure": {"cell": {"a": 9.971, "b": 7.176, "c": 10.692, "beta": 94.24}, "sites": [["Cs", "2a", 0, 0, 0], ["K", "2c", 0, 0, 0.5], ["Fe", "4i", 0.4437, 0, 0.7351], ["Cl", "4i", 0.3192, 0, 0.556], ["Cl", "4i", 0.3395, 0, 0.9107], ["Cl", "8j", 0.0752, 0.2515, 0.7375]], "relaxed_in": "r²SCAN+U+rVV10 (U = 2.5 eV on Fe)", "starting_structure": "a calculated one from the Alexandria database"}, "values": {"is_altermagnet": false, "largest_spin_moment_within_a_sphere_μB": 3.9}, "ground_state": {"method": "r²SCAN+U+rVV10", "program": "dft", "energy_above_hull_meV_per_atom": 36, "magnetic_order": "antiferromagnetic"}, "notes_on_the_results": {"notes": ["In the calculated order, spins are parallel out to 5.69 Å, and opposed in half of the Fe–Fe pairs at 6.14 Å and in half at 7.09 Å. The real crystal's pattern can be another.", "It isn't an altermagnet, since a translation takes one spin's atoms to the other's, which makes the two spins' bands the same at every k-point. None of the orders that were searched is one.", "The remaining notes are on the crystal's structure and ground state.", "The crystal's relaxation moved far from the starting structure."]}}